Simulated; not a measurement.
{"formula": "C10H19Br2N3", "space_group": "P2_1", "property": "spin–orbit splittings at the band edges", "method": {"name": "r²SCAN with spin–orbit coupling", "program": "dft", "known_error": "In our tests on 11 semiconductors with no atom heavier than tellurium, r²SCAN's split-off energies were typically 5% under the measured ones (in Carrier and Wei, arXiv:cond-mat/0403409), while its gaps are usually too narrow, and its spin splittings have had only one test against measurement (Sakano et al., arXiv:1205.3005)."}, "notes": ["The bands, and so the gap, were made self-consistent with spin–orbit coupling, with no atom moved.", "Coordinates of k are in the reciprocal axes of the conventional cell.", "The remaining notes are on the crystal's structure and ground state.", "In a crystal of molecules, the gap in r²SCAN+rVV10 was typically 35 to 45% narrower than by G₀W₀ in our tests."], "structure": {"cell": {"a": 5.82, "b": 12.429, "c": 9.55, "beta": 99.17}, "sites": [["C", "2a", 0.0091, 0, 0.0607], ["C", "2a", 0.0467, 0.1324, 0.2479], ["C", "2a", 0.0821, 0.5838, 0.8733], ["C", "2a", 0.2343, 0.9626, 0.1132], ["C", "2a", 0.2504, 0.6576, 0.2977], ["C", "2a", 0.3561, 0.0115, 0.2294], ["C", "2a", 0.3545, 0.1034, 0.5628], ["C", "2a", 0.4015, 0.1367, 0.826], ["C", "2a", 0.4093, 0.1432, 0.4208], ["C", "2a", 0.4854, 0.1672, 0.6879], ["H", "2a", 0.0527, 0.2607, 0.3873], ["H", "2a", 0.0931, 0.4621, 0.0311], ["H", "2a", 0.1929, 0.7469, 0.7373], ["H", "2a", 0.1693, 0.7054, 0.2071], ["H", "2a", 0.1676, 0.1099, 0.5645], ["H", "2a", 0.1831, 0.6877, 0.3907], ["H", "2a", 0.1925, 0.5742, 0.279], ["H", "2a", 0.254, 0.6158, 0.911], ["H", "2a", 0.212, 0.1393, 0.8149], ["H", "2a", 0.2694, 0.9429, 0.5205], ["H", "2a", 0.3151, 0.8988, 0.061], ["H", "2a", 0.3885, 0.2304, 0.4136], ["H", "2a", 0.4103, 0.6258, 0.5888], ["H", "2a", 0.4589, 0.0561, 0.862], ["H", "2a", 0.4282, 0.9561, 0.6799], ["H", "2a", 0.4357, 0.2511, 0.6644], ["H", "2a", 0.4689, 0.1936, 0.9096], ["H", "2a", 0.4387, 0.4653, 0.4606], ["H", "2a", 0.5318, 0.9883, 0.2748], ["N", "2a", 0.0444, 0.7118, 0.6845], ["N", "2a", 0.2645, 0.0942, 0.2969], ["N", "2a", 0.4081, 0.9855, 0.5762], ["Br", "2a", 0.1162, 0.4076, 0.5503], ["Br", "2a", 0.4636, 0.3276, 0.1531]], "relaxed_in": "r²SCAN+rVV10", "starting_structure": "a measured one from the Crystallography Open Database"}, "values": {"r²SCAN_gap_without_the_coupling_eV": 3.32, "r²SCAN_gap_with_the_coupling_eV": 3.22, "valence_top_at": "near k = (0.33, 0, 0.25)", "conduction_bottom_at": "zone-boundary point k = (0.5, 0, 0)", "valence_spin_splitting_meV": 56, "conduction_spin_splitting_meV": 0, "conduction_spin_splitting_coefficient_α_eV_Å": "under 0.05"}, "ground_state": {"method": "r²SCAN+rVV10", "program": "dft", "energy_above_hull_meV_per_atom": 118, "magnetic_order": "none"}, "notes_on_the_results": {"notes": ["Without the coupling, neither edge is a threefold level that lies clear of the other bands, so no split-off energy is given.", "Spins at the valence edge: the band's two branches lie 56 meV apart, with their spins roughly along [3 0 1]. The edge is a valley away from the k-points at which time reversal makes them meet, so it has no linear coefficient. Of such points the band comes nearest to the edge at the zone-boundary point k = (0, 0.5, 0.5), 22 meV lower, near which its branches part by 2αk, with α of 0.15 eV Å along [0 1 0] and next to nothing across it.", "Spins at the conduction edge: the band's two branches lie within 1 meV of each other. Near the zone-boundary point k = (0.5, 0, 0) they have no splitting that is linear in k, or one with a coefficient under 0.05 eV Å."]}, "run_times": {"this_property": ["r²SCAN single point, 2 runs (68 atoms): 7 s (20 k-points) and 37 s (60 k-points) on 16 vCPUs.", "r²SCAN single point with band energies, 3 runs (68 atoms, 20 k-points): from 16 s (bands at 36 k-points) to 28 s (bands at 65 k-points) on 16 vCPUs (AMD EPYC), summing to 60 s.", "r²SCAN+SOC single point with band energies (68 atoms, 20 k-points, with a search for the band edges over many further k-points): 3.3 min on 16 vCPUs (Intel Xeon).", "Together these used 81 vCPU-minutes."]}}